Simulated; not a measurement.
{"series": "A metal's adatom takes a ligand from the terrace and desorbs (the metal and its face: Ru on Ru(10-10); the element that it takes: Cl; the atoms of that element that it already has: 2; the atoms of that element on the cell's terrace: 1)", "what_changes": "its other ligands, which are O atoms", "about": "These values are gathered from the members' own records, and the series may have further members that aren't given here. A pair of members is compared in the methods that have both. The methods disagree on it if two put it in opposite orders, each by more than any stated margin, and it's otherwise too close to tell if one is within that margin. Signs are counted likewise. A percentage is null where the mean size is within the margin. Agreement between methods doesn't show that they're right.", "quantities": [{"quantity": "the barrier to the ligand's uptake, from the lowest earlier minimum, in eV", "methods_and_checks": ["Plane-wave PAW DFT on slabs in the DFT code, with no zero-point terms. A learned potential proposed the structures, r²SCAN+rVV10 converged them, and any other method is a single point on those. This sort of step hasn't been checked against measurements. In a related check of 14 measured bonds of H, O, Cl and I atoms to metals, r²SCAN+rVV10 overbound by a mean 12% (28% in the four with a halogen), where RPBE erred by 5%. The methods' agreement is therefore also counted without them. Each member's path starts from just one arrangement. So a difference of several tenths of an eV, or as much as a barrier itself, may only reflect the side from which the ligand comes, or a missed path."], "members": [{"member": "0", "note": "Its own record lists a doubt.", "r²SCAN+rVV10": 0.46, "rev-vdW-DF2": 0.47, "RPBE": 0.44}, {"member": "1", "note": "Its own record lists a doubt.", "r²SCAN+rVV10": 0.51, "rev-vdW-DF2": 0.52}]}, {"quantity": "the reaction energy of the ligand's uptake, to the lowest adsorbed product found, in eV", "methods_and_checks": ["Plane-wave PAW DFT on slabs in the DFT code, with no zero-point terms. A learned potential proposed the structures, r²SCAN+rVV10 converged them, and any other method is a single point on those. This sort of step hasn't been checked against measurements. In a related check of 14 measured bonds of H, O, Cl and I atoms to metals, r²SCAN+rVV10 overbound by a mean 12% (28% in the four with a halogen), where RPBE erred by 5%. The methods' agreement is therefore also counted without them."], "members": [{"member": "0", "note": "Its own record lists a doubt.", "r²SCAN+rVV10": 0.35}, {"member": "1", "note": "Its own record lists a doubt.", "r²SCAN+rVV10": 0.41, "rev-vdW-DF2": 0.43}]}, {"quantity": "the desorption energy of the lowest adsorbed product found, in eV", "methods_and_checks": ["Plane-wave PAW DFT on slabs in the DFT code, with no zero-point terms. A learned potential proposed the structures, r²SCAN+rVV10 converged them, and any other method is a single point on those. This sort of step hasn't been checked against measurements. In a related check of 14 measured bonds of H, O, Cl and I atoms to metals, r²SCAN+rVV10 overbound by a mean 12% (28% in the four with a halogen), where RPBE erred by 5%. The methods' agreement is therefore also counted without them."], "members": [{"member": "0", "note": "Its own record lists a doubt.", "r²SCAN+rVV10": 6.95, "rev-vdW-DF2": 6.86, "RPBE": 4.93}, {"member": "1", "note": "Its own record lists a doubt.", "r²SCAN+rVV10": 7.85, "rev-vdW-DF2": 7.42, "RPBE": 5.23}], "agreement": {"margin": 0.03, "all methods but RPBE": {"on_each_member's_sign": {"agree": 2, "disagree": 0}, "on_each_pair's_order": {"agree": 1, "disagree": 0}}, "all methods": {"on_each_member's_sign": {"agree": 2, "disagree": 0}, "on_each_pair's_order": {"agree": 1, "disagree": 0}}, "rev-vdW-DF2 against r²SCAN+rVV10": {"on_each_member's_sign": {"agree": 2, "disagree": 0}, "on_each_pair's_order": {"agree": 1, "disagree": 0}, "mean_difference": -0.26, "mean_absolute_difference_as_percent_of_the_mean_size": 3.5, "mean_absolute_difference_in_changes_between_members_as_percent_of_their_mean_size": 37.8}, "RPBE against r²SCAN+rVV10": {"on_each_member's_sign": {"agree": 2, "disagree": 0}, "on_each_pair's_order": {"agree": 1, "disagree": 0}, "mean_difference": -2.32, "mean_absolute_difference_as_percent_of_the_mean_size": 31.4, "mean_absolute_difference_in_changes_between_members_as_percent_of_their_mean_size": 66.7}}}, {"quantity": "the reaction energy, to the product in the gas, in eV", "methods_and_checks": ["Plane-wave PAW DFT on slabs in the DFT code, with no zero-point terms. A learned potential proposed the structures, r²SCAN+rVV10 converged them, and any other method is a single point on those. This sort of step hasn't been checked against measurements. In a related check of 14 measured bonds of H, O, Cl and I atoms to metals, r²SCAN+rVV10 overbound by a mean 12% (28% in the four with a halogen), where RPBE erred by 5%. The methods' agreement is therefore also counted without them."], "members": [{"member": "0", "note": "Its own record lists a doubt.", "r²SCAN+rVV10": 7.3, "rev-vdW-DF2": 7.29, "RPBE": 5.39}, {"member": "1", "note": "Its own record lists a doubt.", "r²SCAN+rVV10": 8.27, "rev-vdW-DF2": 7.85, "RPBE": 5.79}], "agreement": {"margin": 0.03, "all methods but RPBE": {"on_each_member's_sign": {"agree": 2, "disagree": 0}, "on_each_pair's_order": {"agree": 1, "disagree": 0}}, "all methods": {"on_each_member's_sign": {"agree": 2, "disagree": 0}, "on_each_pair's_order": {"agree": 1, "disagree": 0}}, "rev-vdW-DF2 against r²SCAN+rVV10": {"on_each_member's_sign": {"agree": 2, "disagree": 0}, "on_each_pair's_order": {"agree": 1, "disagree": 0}, "mean_difference": -0.215, "mean_absolute_difference_as_percent_of_the_mean_size": 2.8, "mean_absolute_difference_in_changes_between_members_as_percent_of_their_mean_size": 42.3}, "RPBE against r²SCAN+rVV10": {"on_each_member's_sign": {"agree": 2, "disagree": 0}, "on_each_pair's_order": {"agree": 1, "disagree": 0}, "mean_difference": -2.19, "mean_absolute_difference_as_percent_of_the_mean_size": 28.2, "mean_absolute_difference_in_changes_between_members_as_percent_of_their_mean_size": 58.8}}}]}